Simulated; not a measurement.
{"formula": "Pd5Ge", "space_group": "C2/m", "property": "orbital make-up of the electronic states", "method": {"name": "r²SCAN, with Löwdin's projections of the states", "program": "our DFT code", "known_error": "In our tests on 61 crystals, our DFT code and VASP agreed within 0.05 eV on a centre and 1 point on a share nine times in ten, but another choice of orbitals often changes a share by 10 to 60% of itself, and typically moves a centre by 0.1 eV, or by 0.3 for an early metal's d and 0.7 for a metal's p."}, "notes": ["Our DFT code projects the states on free atoms' orbitals, made orthogonal by Löwdin's method, and our own script averages over energy, so counts and shares are approximate.", "A shell's centre is the mean energy of the middle 80% of its filled states, over all its element's atoms, and its marks are the means around their 10% and 90% points. Its count includes its share of the bonds, so a formally empty shell has one too.", "Energies are from the Fermi level, and states are counted down to −12 eV, or −17 for Ge 4s and Ge 4p. A shell may have gaps between its marks, so its centre is a mean and needn't be a level. Weight in a distant band can pull a mark far out, and the centre too.", "Densities of states are of both spins, and are converged to about 5%, except beside narrow peaks and in dips. Those at the Fermi level are averaged over about 0.1 eV, so beside a steep edge they take in its tail.", "The rest of the states lies in shells that aren't named, such as most elements' outer s, or in no orbital, as between the atoms. Most metals' empty p shells aren't projected on, so their neighbours' counts and shares take in part of that weight."], "values": {"filled_shells": {"Pd 4d": {"electrons_per_atom": 9.3, "centre_eV": -2.66, "lower_mark_eV": -4.7, "upper_mark_eV": -0.7}, "Ge 4s": {"electrons_per_atom": 1.4, "centre_eV": -9.46, "lower_mark_eV": -10.3, "upper_mark_eV": -3.0}, "Ge 4p": {"electrons_per_atom": 2.6, "centre_eV": -4.39, "lower_mark_eV": -5.8, "upper_mark_eV": -1.4}}, "states_at_the_fermi_level_per_eV_per_atom": 0.48, "mean_states_per_eV_per_atom_in_ranges_from_the_fermi_level": {"−1.5 to 0 eV": 1.39, "−0.3 to 0 eV": 0.63, "0 to 0.3 eV": 0.42, "0 to 1.5 eV": 0.35}, "shares_at_the_fermi_level_percent": {"Pd 4d": 73, "Ge 4p": 11, "Ge 4s": 4, "the rest": 13}, "states_at_the_fermi_level_per_eV_per_atom_of_its_element": {"Pd 4d": 0.42, "Ge 4s": 0.11, "Ge 4p": 0.31}}, "structure": {"cell": {"a": 5.536, "b": 7.731, "c": 8.464, "beta": 98.1}, "sites": [["Pd", "4g", 0, 0.1876, 0], ["Pd", "4i", 0.2553, 0, 0.506], ["Pd", "4i", 0.345, 0, 0.8528], ["Pd", "8j", 0.035, 0.2415, 0.6737], ["Ge", "4i", 0.2269, 0, 0.2073]], "relaxed_in": "r²SCAN", "starting_structure": "a calculated one from the Materials Project"}, "ground_state": {"method": "r²SCAN", "program": "our DFT code", "energy_above_hull_meV_per_atom": 0, "magnetic_order": "none"}, "notes_on_the_results": {"notes": ["Within 1.5 eV of the Fermi level the density of states, per eV and atom and averaged over about 0.1 eV, is highest (1.76) at the lower end of that range. Within 1.5 eV of the Fermi level it is lowest (0.27) at the upper end of that range."]}, "run_times": {"this_property": ["Our DFT code, r²SCAN single point with density of states (12 atoms, 320 k-points, 1,800-point k-mesh for the density of states): 44 s on 16 vCPUs (AMD EPYC)."]}}